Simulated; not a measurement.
{"material": "amorphous Nd₀.₆Sc₀.₄O₁.₅ on 4H-SiC", "family": "amorphous insulators on GaN and silicon carbide", "design": {"channel": "4H-SiC", "host": "Nd", "guest": "Sc", "share": 0.4, "nitrogen": 0}, "what": "one periodic stack of amorphous Nd₀.₆Sc₀.₄O₁.₅ and 4H-SiC(0001), with two interfaces", "formula": "Nd23Sc15C120H24O69Si120", "method": "Quenched from the melt with the learned potential PET-MAD, and partly relaxed in r²SCAN (our DFT code) with the channel's inner planes held. The barriers use this stack's line-up, HSE06 edges for the channel, and dielectric-dependent PBE0 edges for the vibrating glass. The channel is two mirrored halves, whose backs are capped with hydrogen and face each other across a gap.", "check_against_measurements": {"summary": "Barriers for holes were compared with 18 photoemission values from three groups, mostly of simple oxides on GaN. A change of insulator within one group's values was 0.63 eV off, against 1.03 eV for predicting no change, but among the metal oxides alone it was hardly better than predicting no change. Barriers for electrons failed the same check (1.6 eV off, no better than no change), and oxynitrides, the interface's own dipole and the other properties are unchecked.", "properties": {"barrier for holes": {"bar": "missed, with an error in a change of 0.63 eV, where 0.5 was allowed and predicting no change gives 1.03", "least_change_taken_as_resolved": "0.65 eV"}}, "failed": {"barrier for electrons": "an error in a change of 1.63 eV, against a bar of 0.50 and 1.60 for predicting no change"}}, "known_limit": "Against 12 measured cases on GaN and SiC, ten of this method's conduction edges were within about 0.8 eV, as often high as low. MgO's was about 3 eV too low, and that of an oxide of Al and Ti 1.5 eV too high. So a change in the barrier for electrons between insulators was no better than predicting none. Where our DFT code holds a lanthanide's 4f shell in the core, it uses pslibrary's PAW files with an added f projector. That projector was set by agreement with VASP, so a repeat in VASP isn't wholly independent.", "caveats": ["The learned potential treated Nd as La. DFT has Nd with its 4f shell in the core, so the edges leave out any 4f levels.", "By our own rule, a cell is partly crystallised if its cations' strongest Bragg peak is over half a perfect crystal's. Glassy ones have 0.15 to 0.4 of it, and some lie between.", "The hybrid's gaps of these glasses can miss those of real films by about 2 eV either way. Silica's is 9.9 eV against a measured 8.9 (Afanas'ev and Stesmans, 2000), and MgO's barriers on GaN are 2.3 eV for holes and 0.1 for electrons, against a measured 1.2 and 2.8 (Supardan and colleagues, 2019)."], "quench_ps": 13.8, "partly_crystallised": false, "strongest_bragg_peak_of_the_cations": 0.341, "barriers_ev": {"electrons": -0.128, "holes": 2.301}, "r2scan_gap_at_one_k_point_ev": 1.929, "largest_force_left_ev_angstrom": 0.379, "structure_from_learned_potential": {"lattice_angstrom": [[9.228, 5.328, 0.0], [-9.228, 5.328, 0.0], [0.0, 0.0, 46.131]], "sites_fractional": [["Si", 0.9969, 0.4993, 0.5932], ["Si", 0.1675, 0.8388, 0.5926], ["Si", 0.9969, 0.999, 0.5954], ["Si", 0.1615, 0.3308, 0.5952], ["Si", 0.3311, 0.6693, 0.5949], ["Si", 0.3331, 0.1696, 0.594], ["Si", 0.501, 0.4993, 0.5953], ["Si", 0.6643, 0.8331, 0.5958], ["Si", 0.4943, 1.0, 0.5925], ["Si", 0.6659, 0.3318, 0.5943], ["Si", 0.8341, 0.6649, 0.5939], ["Si", 0.8278, 0.1641, 0.5938], ["C", 0.165, 0.6678, 0.5805], ["C", 0.3311, 0.0037, 0.5791], ["C", 0.1638, 0.1663, 0.5813], ["C", 0.3314, 0.4997, 0.5825], ["C", 0.4983, 0.8324, 0.5808], ["C", 0.5003, 0.3344, 0.5806], ["C", 0.6657, 0.6669, 0.5815], ["C", 0.831, 0.9984, 0.5811], ["C", 0.6641, 0.1659, 0.58], ["C", 0.8313, 0.4979, 0.58], ["C", 0.9984, 0.8348, 0.5806], ["C", 0.9972, 0.3321, 0.5808], ["Si", 0.1666, 0.6669, 0.5394], ["Si", 0.3329, 0.001, 0.5389], ["Si", 0.1659, 0.1664, 0.5399], ["Si", 0.3331, 0.4999, 0.5403], ["Si", 0.4999, 0.8328, 0.5397], ["Si", 0.5002, 0.3337, 0.5396], ["Si", 0.6663, 0.6668, 0.5401], ["Si", 0.8328, 0.9993, 0.5399], ["Si", 0.6663, 0.1667, 0.5393], ["Si", 0.8327, 0.4994, 0.5393], ["Si", 0.9996, 0.834, 0.5396], ["Si", 0.9996, 0.3329, 0.5396], ["C", 0.1667, 0.5, 0.5259], ["C", 0.3333, 0.8333, 0.5259], ["C", 0.1667, 1.0, 0.5259], ["C", 0.3333, 0.3333, 0.5259], ["C", 0.5, 0.6667, 0.5259], ["C", 0.5, 0.1667, 0.5259], ["C", 0.6667, 0.5, 0.5259], ["C", 0.8333, 0.8333, 0.5259], ["C", 0.6667, 1.0, 0.5259], ["C", 0.8333, 0.3333, 0.5259], ["C", 0.0, 0.6667, 0.5259], ["C", 0.0, 0.1667, 0.5259], ["Si", 0.1667, 0.5, 0.4849], ["Si", 0.3333, 0.8333, 0.4849], ["Si", 0.1667, 1.0, 0.4849], ["Si", 0.3333, 0.3333, 0.4849], ["Si", 0.5, 0.6667, 0.4849], ["Si", 0.5, 0.1667, 0.4849], ["Si", 0.6667, 0.5, 0.4849], ["Si", 0.8333, 0.8333, 0.4849], ["Si", 0.6667, 1.0, 0.4849], ["Si", 0.8333, 0.3333, 0.4849], ["Si", 0.0, 0.6667, 0.4849], ["Si", 0.0, 0.1667, 0.4849], ["C", 0.1667, 0.6667, 0.4712], ["C", 0.3333, 0.0, 0.4712], ["C", 0.1667, 0.1667, 0.4712], ["C", 0.3333, 0.5, 0.4712], ["C", 0.5, 0.8333, 0.4712], ["C", 0.5, 0.3333, 0.4712], ["C", 0.6667, 0.6667, 0.4712], ["C", 0.8333, 0.0, 0.4712], ["C", 0.6667, 0.1667, 0.4712], ["C", 0.8333, 0.5, 0.4712], ["C", 0.0, 0.8333, 0.4712], ["C", 0.0, 0.3333, 0.4712], ["Si", 0.1667, 0.6667, 0.4303], ["Si", 0.3333, 0.0, 0.4303], ["Si", 0.1667, 0.1667, 0.4303], ["Si", 0.3333, 0.5, 0.4303], ["Si", 0.5, 0.8333, 0.4303], ["Si", 0.5, 0.3333, 0.4303], ["Si", 0.6667, 0.6667, 0.4303], ["Si", 0.8333, 0.0, 0.4303], ["Si", 0.6667, 0.1667, 0.4303], ["Si", 0.8333, 0.5, 0.4303], ["Si", 0.0, 0.8333, 0.4303], ["Si", 0.0, 0.3333, 0.4303], ["C", 1.0, 0.5, 0.4168], ["C", 0.1667, 0.8333, 0.4168], ["C", 0.0, 0.0, 0.4168], ["C", 0.1667, 0.3333, 0.4168], ["C", 0.3333, 0.6667, 0.4168], ["C", 0.3333, 0.1667, 0.4168], ["C", 0.5, 0.5, 0.4168], ["C", 0.6667, 0.8333, 0.4168], ["C", 0.5, 1.0, 0.4168], ["C", 0.6667, 0.3333, 0.4168], ["C", 0.8333, 0.6667, 0.4168], ["C", 0.8333, 0.1667, 0.4168], ["Si", 1.0, 0.5, 0.3757], ["Si", 0.1667, 0.8333, 0.3757], ["Si", 0.0, 0.0, 0.3757], ["Si", 0.1667, 0.3333, 0.3757], ["Si", 0.3333, 0.6667, 0.3757], ["Si", 0.3333, 0.1667, 0.3757], ["Si", 0.5, 0.5, 0.3757], ["Si", 0.6667, 0.8333, 0.3757], ["Si", 0.5, 1.0, 0.3757], ["Si", 0.6667, 0.3333, 0.3757], ["Si", 0.8333, 0.6667, 0.3757], ["Si", 0.8333, 0.1667, 0.3757], ["C", 0.1667, 0.6667, 0.3621], ["C", 0.3333, 0.0, 0.3621], ["C", 0.1667, 0.1667, 0.3621], ["C", 0.3333, 0.5, 0.3621], ["C", 0.5, 0.8333, 0.3621], ["C", 0.5, 0.3333, 0.3621], ["C", 0.6667, 0.6667, 0.3621], ["C", 0.8333, 0.0, 0.3621], ["C", 0.6667, 0.1667, 0.3621], ["C", 0.8333, 0.5, 0.3621], ["C", 0.0, 0.8333, 0.3621], ["C", 0.0, 0.3333, 0.3621], ["H", 0.1667, 0.6667, 0.3389], ["H", 0.3333, 0.0, 0.3389], ["H", 0.1667, 0.1667, 0.3389], ["H", 0.3333, 0.5, 0.3389], ["H", 0.5, 0.8333, 0.3389], ["H", 0.5, 0.3333, 0.3389], ["H", 0.6667, 0.6667, 0.3389], ["H", 0.8333, 0.0, 0.3389], ["H", 0.6667, 0.1667, 0.3389], ["H", 0.8333, 0.5, 0.3389], ["H", 0.0, 0.8333, 0.3389], ["H", 0.0, 0.3333, 0.3389], ["Si", 0.001, 0.4962, 0.9991], ["Si", 0.1692, 0.8296, 0.0006], ["Si", 0.9982, 0.0078, 0.9998], ["Si", 0.1687, 0.3328, 0.0003], ["Si", 0.3346, 0.6656, 0.9995], ["Si", 0.3313, 0.1611, 0.9997], ["Si", 0.4974, 0.4973, 0.0008], ["Si", 0.6661, 0.8282, 0.9983], ["Si", 0.4984, 0.9925, 1.0], ["Si", 0.669, 0.3417, 0.0003], ["Si", 0.8432, 0.6736, 1.0], ["Si", 0.8251, 0.1649, 0.9995], ["C", 0.1669, 0.6631, 0.0136], ["C", 0.3339, 0.9972, 0.0134], ["C", 0.1685, 0.1672, 0.0138], ["C", 0.3332, 0.5001, 0.0138], ["C", 0.5012, 0.8294, 0.0137], ["C", 0.4971, 0.3308, 0.0136], ["C", 0.6689, 0.6638, 0.0128], ["C", 0.8283, 0.9986, 0.013], ["C", 0.6616, 0.1677, 0.0132], ["C", 0.8385, 0.5038, 0.0135], ["C", 0.0057, 0.8407, 0.0132], ["C", 0.9983, 0.3291, 0.013], ["Si", 0.1666, 0.6658, 0.0545], ["Si", 0.3335, 0.9997, 0.0545], ["Si", 0.167, 0.1667, 0.0546], ["Si", 0.3333, 0.5003, 0.0547], ["Si", 0.5004, 0.8326, 0.0544], ["Si", 0.4993, 0.3326, 0.0546], ["Si", 0.6671, 0.6664, 0.0542], ["Si", 0.8321, 0.9996, 0.0542], ["Si", 0.6657, 0.1668, 0.0543], ["Si", 0.8345, 0.5008, 0.0545], ["Si", 0.0011, 0.8349, 0.0544], ["Si", 0.9996, 0.3325, 0.0542], ["C", 0.1667, 0.5, 0.0681], ["C", 0.3333, 0.8333, 0.0681], ["C", 0.1667, 1.0, 0.0681], ["C", 0.3333, 0.3333, 0.0681], ["C", 0.5, 0.6667, 0.0681], ["C", 0.5, 0.1667, 0.0681], ["C", 0.6667, 0.5, 0.0681], ["C", 0.8333, 0.8333, 0.0681], ["C", 0.6667, 1.0, 0.0681], ["C", 0.8333, 0.3333, 0.0681], ["C", 0.0, 0.6667, 0.0681], ["C", 0.0, 0.1667, 0.0681], ["Si", 0.1667, 0.5, 0.1092], ["Si", 0.3333, 0.8333, 0.1092], ["Si", 0.1667, 1.0, 0.1092], ["Si", 0.3333, 0.3333, 0.1092], ["Si", 0.5, 0.6667, 0.1092], ["Si", 0.5, 0.1667, 0.1092], ["Si", 0.6667, 0.5, 0.1092], ["Si", 0.8333, 0.8333, 0.1092], ["Si", 0.6667, 1.0, 0.1092], ["Si", 0.8333, 0.3333, 0.1092], ["Si", 0.0, 0.6667, 0.1092], ["Si", 0.0, 0.1667, 0.1092], ["C", 0.1667, 0.6667, 0.1228], ["C", 0.3333, 0.0, 0.1228], ["C", 0.1667, 0.1667, 0.1228], ["C", 0.3333, 0.5, 0.1228], ["C", 0.5, 0.8333, 0.1228], ["C", 0.5, 0.3333, 0.1228], ["C", 0.6667, 0.6667, 0.1228], ["C", 0.8333, 0.0, 0.1228], ["C", 0.6667, 0.1667, 0.1228], ["C", 0.8333, 0.5, 0.1228], ["C", 0.0, 0.8333, 0.1228], ["C", 0.0, 0.3333, 0.1228], ["Si", 0.1667, 0.6667, 0.1638], ["Si", 0.3333, 0.0, 0.1638], ["Si", 0.1667, 0.1667, 0.1638], ["Si", 0.3333, 0.5, 0.1638], ["Si", 0.5, 0.8333, 0.1638], ["Si", 0.5, 0.3333, 0.1638], ["Si", 0.6667, 0.6667, 0.1638], ["Si", 0.8333, 0.0, 0.1638], ["Si", 0.6667, 0.1667, 0.1638], ["Si", 0.8333, 0.5, 0.1638], ["Si", 0.0, 0.8333, 0.1638], ["Si", 0.0, 0.3333, 0.1638], ["C", 1.0, 0.5, 0.1773], ["C", 0.1667, 0.8333, 0.1773], ["C", 0.0, 0.0, 0.1773], ["C", 0.1667, 0.3333, 0.1773], ["C", 0.3333, 0.6667, 0.1773], ["C", 0.3333, 0.1667, 0.1773], ["C", 0.5, 0.5, 0.1773], ["C", 0.6667, 0.8333, 0.1773], ["C", 0.5, 1.0, 0.1773], ["C", 0.6667, 0.3333, 0.1773], ["C", 0.8333, 0.6667, 0.1773], ["C", 0.8333, 0.1667, 0.1773], ["Si", 1.0, 0.5, 0.2183], ["Si", 0.1667, 0.8333, 0.2183], ["Si", 0.0, 0.0, 0.2183], ["Si", 0.1667, 0.3333, 0.2183], ["Si", 0.3333, 0.6667, 0.2183], ["Si", 0.3333, 0.1667, 0.2183], ["Si", 0.5, 0.5, 0.2183], ["Si", 0.6667, 0.8333, 0.2183], ["Si", 0.5, 1.0, 0.2183], ["Si", 0.6667, 0.3333, 0.2183], ["Si", 0.8333, 0.6667, 0.2183], ["Si", 0.8333, 0.1667, 0.2183], ["C", 0.1667, 0.6667, 0.232], ["C", 0.3333, 0.0, 0.232], ["C", 0.1667, 0.1667, 0.232], ["C", 0.3333, 0.5, 0.232], ["C", 0.5, 0.8333, 0.232], ["C", 0.5, 0.3333, 0.232], ["C", 0.6667, 0.6667, 0.232], ["C", 0.8333, 0.0, 0.232], ["C", 0.6667, 0.1667, 0.232], ["C", 0.8333, 0.5, 0.232], ["C", 0.0, 0.8333, 0.232], ["C", 0.0, 0.3333, 0.232], ["H", 0.1667, 0.6667, 0.2552], ["H", 0.3333, 0.0, 0.2552], ["H", 0.1667, 0.1667, 0.2552], ["H", 0.3333, 0.5, 0.2552], ["H", 0.5, 0.8333, 0.2552], ["H", 0.5, 0.3333, 0.2552], ["H", 0.6667, 0.6667, 0.2552], ["H", 0.8333, 0.0, 0.2552], ["H", 0.6667, 0.1667, 0.2552], ["H", 0.8333, 0.5, 0.2552], ["H", 0.0, 0.8333, 0.2552], ["H", 0.0, 0.3333, 0.2552], ["O", 0.7163, 0.2031, 0.7614], ["O", 0.3306, 0.743, 0.9066], ["O", 0.5618, 0.9624, 0.7156], ["Nd", 0.0334, 0.756, 0.7275], ["O", 0.5703, 0.8305, 0.8518], ["O", 0.9813, 0.9919, 0.7546], ["O", 0.8352, 0.1854, 0.6844], ["O", 0.1744, 0.818, 0.9648], ["O", 0.6822, 0.4899, 0.6791], ["O", 0.6646, 0.3932, 0.8015], ["Sc", 0.789, 0.4194, 0.7611], ["Nd", 0.8391, 0.4027, 0.6701], ["O", 0.3194, 0.6723, 0.6309], ["O", 0.4177, 0.0556, 0.7842], ["Sc", 0.9369, 0.5101, 0.8886], ["O", 0.7907, 0.3034, 0.8995], ["Nd", 0.8068, 0.0832, 0.7318], ["Nd", 0.9984, 0.2343, 0.7943], ["O", 0.3374, 0.1797, 0.6296], ["O", 0.0526, 0.2861, 0.7412], ["O", 0.1417, 0.5316, 0.6843], ["O", 0.2224, 0.0104, 0.7237], ["Nd", 0.8707, 0.6004, 0.8208], ["O", 0.5554, 0.6658, 0.9058], ["Sc", 0.1439, 0.676, 0.6505], ["Sc", 0.0872, 0.4756, 0.726], ["O", 0.0406, 0.7078, 0.9085], ["O", 0.7356, 0.747, 0.815], ["O", 0.8986, 0.6682, 0.772], ["Nd", 0.7342, 0.7806, 0.8689], ["O", 0.3356, 0.6678, 0.9636], ["O", 0.7272, 0.0809, 0.8158], ["Nd", 0.3367, 0.5035, 0.6645], ["O", 0.8056, 0.1701, 0.9644], ["O", 0.3243, 0.1509, 0.9632], ["Sc", 0.773, 0.7599, 0.7622], ["O", 0.0693, 0.0882, 0.82], ["O", 0.7589, 0.5503, 0.8717], ["Nd", 0.4797, 0.1271, 0.7318], ["O", 0.141, 0.8194, 0.8227], ["Nd", 0.9857, 0.261, 0.9318], ["O", 0.2054, 0.6585, 0.7481], ["Sc", 0.5083, 0.3185, 0.6573], ["O", 0.4209, 0.3979, 0.8516], ["Sc", 0.6198, 0.8527, 0.8083], ["Sc", 0.165, 0.6475, 0.9384], ["Nd", 0.1881, 0.625, 0.8022], ["O", 0.197, 0.4159, 0.8168], ["O", 0.0507, 0.5783, 0.8527], ["Sc", 0.9811, 0.1643, 0.655], ["O", 0.1807, 0.3323, 0.9647], ["O", 0.6105, 0.9917, 0.9099], ["Nd", 0.077, 0.9169, 0.936], ["O", 0.8663, 0.6965, 0.9647], ["O", 0.5538, 0.1792, 0.8495], ["Nd", 0.3248, 0.5443, 0.8824], ["O", 0.8219, 0.1598, 0.6293], ["O", 0.1774, 0.8496, 0.628], ["O", 0.057, 0.1053, 0.6896], ["O", 0.9095, 0.4817, 0.7229], ["Nd", 0.1737, 0.9996, 0.7894], ["Nd", 0.2038, 0.0171, 0.6669], ["Nd", 0.6817, 0.5696, 0.9346], ["O", 0.959, 0.4446, 0.7899], ["Sc", 0.579, 0.5081, 0.7158], ["O", 0.2039, 0.0075, 0.8906], ["O", 0.7979, 0.7243, 0.7195], ["O", 0.6812, 0.888, 0.7648], ["O", 0.8442, 0.6608, 0.6287], ["Nd", 0.2298, 0.8327, 0.8703], ["O", 0.9052, 0.0289, 0.8819], ["Nd", 0.4286, 0.4453, 0.7975], ["O", 0.1466, 0.3205, 0.6313], ["Nd", 0.4616, 0.7401, 0.7396], ["O", 0.4786, 0.9977, 0.6271], ["O", 0.5603, 0.5916, 0.7558], ["Nd", 0.7714, 0.7372, 0.6653], ["O", 0.2671, 0.2428, 0.7695], ["Sc", 0.5142, 0.8173, 0.9355], ["O", 0.4934, 0.9718, 0.9647], ["O", 0.6633, 0.8351, 0.6316], ["Nd", 0.1507, 0.1574, 0.8651], ["Nd", 0.5893, 0.1721, 0.9349], ["O", 0.6733, 0.3685, 0.9653], ["O", 0.3888, 0.3463, 0.6923], ["Nd", 0.715, 0.0972, 0.8677], ["Sc", 0.1487, 0.1558, 0.7313], ["O", 0.9958, 0.0033, 0.6318], ["O", 0.9976, 0.5033, 0.6292], ["O", 0.6583, 0.8102, 0.963], ["O", 0.4851, 0.4851, 0.9647], ["O", 0.0098, 0.4903, 0.9637], ["O", 0.4871, 0.142, 0.6792], ["O", 0.668, 0.3289, 0.6299], ["O", 0.0518, 0.7561, 0.6786], ["O", 0.2208, 0.3146, 0.9059], ["Sc", 0.5631, 0.3545, 0.869], ["Sc", 0.3376, 0.3178, 0.9404], ["O", 0.5028, 0.4918, 0.6311], ["O", 0.997, 0.0302, 0.9646], ["O", 0.5076, 0.3369, 0.9118], ["O", 0.0958, 0.4816, 0.9075], ["Sc", 0.6029, 0.176, 0.8041], ["Nd", 0.6013, 0.9961, 0.6633], ["O", 0.4271, 0.6907, 0.7943], ["O", 0.609, 0.3685, 0.7384], ["O", 0.5231, 0.6604, 0.6952]]}, "structure_after_r2scan": {"lattice_angstrom": [[9.228, 5.328, 0.0], [-9.228, 5.328, 0.0], [0.0, 0.0, 46.131]], "sites_fractional": [["Si", 0.9999, 0.5022, 0.5943], ["Si", 0.1678, 0.8391, 0.5926], ["Si", 0.9995, 0.0002, 0.5955], ["Si", 0.1638, 0.3319, 0.5951], ["Si", 0.3347, 0.6684, 0.5949], ["Si", 0.3344, 0.1699, 0.5937], ["Si", 0.5021, 0.5004, 0.5959], ["Si", 0.6661, 0.8362, 0.5968], ["Si", 0.4935, 0.9984, 0.5931], ["Si", 0.6699, 0.3318, 0.5946], ["Si", 0.8348, 0.6663, 0.5955], ["Si", 0.8303, 0.1646, 0.5937], ["C", 0.1678, 0.6687, 0.5809], ["C", 0.332, 0.0039, 0.5791], ["C", 0.1656, 0.1673, 0.5811], ["C", 0.3333, 0.4993, 0.5822], ["C", 0.5, 0.833, 0.5811], ["C", 0.5034, 0.3356, 0.5813], ["C", 0.6669, 0.6685, 0.5825], ["C", 0.8331, 0.9991, 0.5813], ["C", 0.6649, 0.1651, 0.5804], ["C", 0.8335, 0.4998, 0.5809], ["C", 0.9984, 0.8343, 0.5808], ["C", 0.9991, 0.3342, 0.5813], ["Si", 0.167, 0.6669, 0.5397], ["Si", 0.333, 0.0009, 0.5389], ["Si", 0.1661, 0.1664, 0.5398], ["Si", 0.3334, 0.4997, 0.5402], ["Si", 0.5003, 0.8329, 0.5399], ["Si", 0.501, 0.334, 0.5399], ["Si", 0.6666, 0.6672, 0.5405], ["Si", 0.833, 0.9991, 0.54], ["Si", 0.6663, 0.1664, 0.5395], ["Si", 0.8332, 0.4998, 0.5398], ["Si", 0.9992, 0.8337, 0.5398], ["Si", 0.9998, 0.3335, 0.5398], ["C", 0.1667, 0.5, 0.5259], ["C", 0.3333, 0.8333, 0.5259], ["C", 0.1667, 1.0, 0.5259], ["C", 0.3333, 0.3333, 0.5259], ["C", 0.5, 0.6667, 0.5259], ["C", 0.5, 0.1667, 0.5259], ["C", 0.6667, 0.5, 0.5259], ["C", 0.8333, 0.8333, 0.5259], ["C", 0.6667, 1.0, 0.5259], ["C", 0.8333, 0.3333, 0.5259], ["C", 0.0, 0.6667, 0.5259], ["C", 0.0, 0.1667, 0.5259], ["Si", 0.1667, 0.5, 0.4849], ["Si", 0.3333, 0.8333, 0.4849], ["Si", 0.1667, 1.0, 0.4849], ["Si", 0.3333, 0.3333, 0.4849], ["Si", 0.5, 0.6667, 0.4849], ["Si", 0.5, 0.1667, 0.4849], ["Si", 0.6667, 0.5, 0.4849], ["Si", 0.8333, 0.8333, 0.4849], ["Si", 0.6667, 1.0, 0.4849], ["Si", 0.8333, 0.3333, 0.4849], ["Si", 0.0, 0.6667, 0.4849], ["Si", 0.0, 0.1667, 0.4849], ["C", 0.1667, 0.6667, 0.4712], ["C", 0.3333, 0.0, 0.4712], ["C", 0.1667, 0.1667, 0.4712], ["C", 0.3333, 0.5, 0.4712], ["C", 0.5, 0.8333, 0.4712], ["C", 0.5, 0.3333, 0.4712], ["C", 0.6667, 0.6667, 0.4712], ["C", 0.8333, 0.0, 0.4712], ["C", 0.6667, 0.1667, 0.4712], ["C", 0.8333, 0.5, 0.4712], ["C", 0.0, 0.8333, 0.4712], ["C", 0.0, 0.3333, 0.4712], ["Si", 0.1667, 0.6667, 0.4303], ["Si", 0.3333, 0.0, 0.4303], ["Si", 0.1667, 0.1667, 0.4303], ["Si", 0.3333, 0.5, 0.4303], ["Si", 0.5, 0.8333, 0.4303], ["Si", 0.5, 0.3333, 0.4303], ["Si", 0.6667, 0.6667, 0.4303], ["Si", 0.8333, 0.0, 0.4303], ["Si", 0.6667, 0.1667, 0.4303], ["Si", 0.8333, 0.5, 0.4303], ["Si", 0.0, 0.8333, 0.4303], ["Si", 0.0, 0.3333, 0.4303], ["C", 1.0, 0.5, 0.4168], ["C", 0.1667, 0.8333, 0.4168], ["C", 0.0, 0.0, 0.4168], ["C", 0.1667, 0.3333, 0.4168], ["C", 0.3333, 0.6667, 0.4168], ["C", 0.3333, 0.1667, 0.4168], ["C", 0.5, 0.5, 0.4168], ["C", 0.6667, 0.8333, 0.4168], ["C", 0.5, 1.0, 0.4168], ["C", 0.6667, 0.3333, 0.4168], ["C", 0.8333, 0.6667, 0.4168], ["C", 0.8333, 0.1667, 0.4168], ["Si", 1.0, 0.5, 0.3757], ["Si", 0.1667, 0.8333, 0.3757], ["Si", 0.0, 0.0, 0.3757], ["Si", 0.1667, 0.3333, 0.3757], ["Si", 0.3333, 0.6667, 0.3757], ["Si", 0.3333, 0.1667, 0.3757], ["Si", 0.5, 0.5, 0.3757], ["Si", 0.6667, 0.8333, 0.3757], ["Si", 0.5, 1.0, 0.3757], ["Si", 0.6667, 0.3333, 0.3757], ["Si", 0.8333, 0.6667, 0.3757], ["Si", 0.8333, 0.1667, 0.3757], ["C", 0.1667, 0.6667, 0.3621], ["C", 0.3333, 0.0, 0.3621], ["C", 0.1667, 0.1667, 0.3621], ["C", 0.3333, 0.5, 0.3621], ["C", 0.5, 0.8333, 0.3621], ["C", 0.5, 0.3333, 0.3621], ["C", 0.6667, 0.6667, 0.3621], ["C", 0.8333, 0.0, 0.3621], ["C", 0.6667, 0.1667, 0.3621], ["C", 0.8333, 0.5, 0.3621], ["C", 0.0, 0.8333, 0.3621], ["C", 0.0, 0.3333, 0.3621], ["H", 0.1667, 0.6667, 0.3389], ["H", 0.3333, 0.0, 0.3389], ["H", 0.1667, 0.1667, 0.3389], ["H", 0.3333, 0.5, 0.3389], ["H", 0.5, 0.8333, 0.3389], ["H", 0.5, 0.3333, 0.3389], ["H", 0.6667, 0.6667, 0.3389], ["H", 0.8333, 0.0, 0.3389], ["H", 0.6667, 0.1667, 0.3389], ["H", 0.8333, 0.5, 0.3389], ["H", 0.0, 0.8333, 0.3389], ["H", 0.0, 0.3333, 0.3389], ["Si", 0.0, 0.4939, 0.999], ["Si", 0.1681, 0.8284, 0.0004], ["Si", 0.9969, 0.0069, 0.9989], ["Si", 0.168, 0.3315, 0.0], ["Si", 0.3328, 0.6655, 0.9992], ["Si", 0.3303, 0.16, 0.9995], ["Si", 0.4933, 0.4937, 0.0009], ["Si", 0.6628, 0.8258, 0.9975], ["Si", 0.4975, 0.9934, 0.9994], ["Si", 0.6676, 0.3419, 0.0001], ["Si", 0.8414, 0.6719, 0.9993], ["Si", 0.8225, 0.1633, 0.999], ["C", 0.1652, 0.6617, 0.0134], ["C", 0.3326, 0.9961, 0.0132], ["C", 0.1671, 0.1658, 0.0135], ["C", 0.3312, 0.4998, 0.0136], ["C", 0.4999, 0.8295, 0.0132], ["C", 0.4956, 0.3293, 0.0137], ["C", 0.6666, 0.6619, 0.0122], ["C", 0.8265, 0.9969, 0.0122], ["C", 0.6609, 0.1679, 0.0129], ["C", 0.8382, 0.5032, 0.0131], ["C", 0.0039, 0.8393, 0.0127], ["C", 0.9971, 0.327, 0.0127], ["Si", 0.1663, 0.6655, 0.0544], ["Si", 0.3333, 0.9995, 0.0544], ["Si", 0.1667, 0.1664, 0.0544], ["Si", 0.3328, 0.5002, 0.0546], ["Si", 0.5002, 0.8325, 0.0541], ["Si", 0.4989, 0.3321, 0.0546], ["Si", 0.6667, 0.6659, 0.0539], ["Si", 0.8316, 0.9992, 0.0538], ["Si", 0.6653, 0.1668, 0.0541], ["Si", 0.8346, 0.5008, 0.0543], ["Si", 0.0009, 0.8348, 0.0541], ["Si", 0.9993, 0.3319, 0.0541], ["C", 0.1667, 0.5, 0.0681], ["C", 0.3333, 0.8333, 0.0681], ["C", 0.1667, 1.0, 0.0681], ["C", 0.3333, 0.3333, 0.0681], ["C", 0.5, 0.6667, 0.0681], ["C", 0.5, 0.1667, 0.0681], ["C", 0.6667, 0.5, 0.0681], ["C", 0.8333, 0.8333, 0.0681], ["C", 0.6667, 1.0, 0.0681], ["C", 0.8333, 0.3333, 0.0681], ["C", 0.0, 0.6667, 0.0681], ["C", 0.0, 0.1667, 0.0681], ["Si", 0.1667, 0.5, 0.1092], ["Si", 0.3333, 0.8333, 0.1092], ["Si", 0.1667, 1.0, 0.1092], ["Si", 0.3333, 0.3333, 0.1092], ["Si", 0.5, 0.6667, 0.1092], ["Si", 0.5, 0.1667, 0.1092], ["Si", 0.6667, 0.5, 0.1092], ["Si", 0.8333, 0.8333, 0.1092], ["Si", 0.6667, 1.0, 0.1092], ["Si", 0.8333, 0.3333, 0.1092], ["Si", 0.0, 0.6667, 0.1092], ["Si", 0.0, 0.1667, 0.1092], ["C", 0.1667, 0.6667, 0.1228], ["C", 0.3333, 0.0, 0.1228], ["C", 0.1667, 0.1667, 0.1228], ["C", 0.3333, 0.5, 0.1228], ["C", 0.5, 0.8333, 0.1228], ["C", 0.5, 0.3333, 0.1228], ["C", 0.6667, 0.6667, 0.1228], ["C", 0.8333, 0.0, 0.1228], ["C", 0.6667, 0.1667, 0.1228], ["C", 0.8333, 0.5, 0.1228], ["C", 0.0, 0.8333, 0.1228], ["C", 0.0, 0.3333, 0.1228], ["Si", 0.1667, 0.6667, 0.1638], ["Si", 0.3333, 0.0, 0.1638], ["Si", 0.1667, 0.1667, 0.1638], ["Si", 0.3333, 0.5, 0.1638], ["Si", 0.5, 0.8333, 0.1638], ["Si", 0.5, 0.3333, 0.1638], ["Si", 0.6667, 0.6667, 0.1638], ["Si", 0.8333, 0.0, 0.1638], ["Si", 0.6667, 0.1667, 0.1638], ["Si", 0.8333, 0.5, 0.1638], ["Si", 0.0, 0.8333, 0.1638], ["Si", 0.0, 0.3333, 0.1638], ["C", 1.0, 0.5, 0.1773], ["C", 0.1667, 0.8333, 0.1773], ["C", 0.0, 0.0, 0.1773], ["C", 0.1667, 0.3333, 0.1773], ["C", 0.3333, 0.6667, 0.1773], ["C", 0.3333, 0.1667, 0.1773], ["C", 0.5, 0.5, 0.1773], ["C", 0.6667, 0.8333, 0.1773], ["C", 0.5, 1.0, 0.1773], ["C", 0.6667, 0.3333, 0.1773], ["C", 0.8333, 0.6667, 0.1773], ["C", 0.8333, 0.1667, 0.1773], ["Si", 1.0, 0.5, 0.2183], ["Si", 0.1667, 0.8333, 0.2183], ["Si", 0.0, 0.0, 0.2183], ["Si", 0.1667, 0.3333, 0.2183], ["Si", 0.3333, 0.6667, 0.2183], ["Si", 0.3333, 0.1667, 0.2183], ["Si", 0.5, 0.5, 0.2183], ["Si", 0.6667, 0.8333, 0.2183], ["Si", 0.5, 1.0, 0.2183], ["Si", 0.6667, 0.3333, 0.2183], ["Si", 0.8333, 0.6667, 0.2183], ["Si", 0.8333, 0.1667, 0.2183], ["C", 0.1667, 0.6667, 0.232], ["C", 0.3333, 0.0, 0.232], ["C", 0.1667, 0.1667, 0.232], ["C", 0.3333, 0.5, 0.232], ["C", 0.5, 0.8333, 0.232], ["C", 0.5, 0.3333, 0.232], ["C", 0.6667, 0.6667, 0.232], ["C", 0.8333, 0.0, 0.232], ["C", 0.6667, 0.1667, 0.232], ["C", 0.8333, 0.5, 0.232], ["C", 0.0, 0.8333, 0.232], ["C", 0.0, 0.3333, 0.232], ["H", 0.1667, 0.6667, 0.2552], ["H", 0.3333, 0.0, 0.2552], ["H", 0.1667, 0.1667, 0.2552], ["H", 0.3333, 0.5, 0.2552], ["H", 0.5, 0.8333, 0.2552], ["H", 0.5, 0.3333, 0.2552], ["H", 0.6667, 0.6667, 0.2552], ["H", 0.8333, 0.0, 0.2552], ["H", 0.6667, 0.1667, 0.2552], ["H", 0.8333, 0.5, 0.2552], ["H", 0.0, 0.8333, 0.2552], ["H", 0.0, 0.3333, 0.2552], ["O", 0.7434, 0.2166, 0.7593], ["O", 0.318, 0.7323, 0.9049], ["O", 0.5863, 0.974, 0.7126], ["Nd", 0.0557, 0.7848, 0.7275], ["O", 0.5446, 0.8261, 0.8479], ["O", 0.008, 0.0389, 0.7582], ["O", 0.8491, 0.2115, 0.6841], ["O", 0.1729, 0.8142, 0.9645], ["O", 0.6721, 0.4852, 0.6804], ["O", 0.7221, 0.4178, 0.801], ["Sc", 0.8113, 0.4327, 0.7598], ["Nd", 0.8622, 0.4315, 0.6719], ["O", 0.3282, 0.6645, 0.6311], ["O", 0.443, 0.0879, 0.7831], ["Sc", 0.934, 0.5048, 0.8865], ["O", 0.7977, 0.2902, 0.8994], ["Nd", 0.8362, 0.0995, 0.7311], ["Nd", 0.0614, 0.2699, 0.7903], ["O", 0.3403, 0.1817, 0.6294], ["O", 0.0765, 0.3077, 0.7374], ["O", 0.1512, 0.5357, 0.6845], ["O", 0.2429, 0.0318, 0.7318], ["Nd", 0.8866, 0.6362, 0.82], ["O", 0.5338, 0.6545, 0.9063], ["Sc", 0.1684, 0.6868, 0.6507], ["Sc", 0.1013, 0.5019, 0.7286], ["O", 0.0339, 0.6956, 0.9086], ["O", 0.7292, 0.7437, 0.8137], ["O", 0.9161, 0.6898, 0.7707], ["Nd", 0.6839, 0.7416, 0.8662], ["O", 0.3317, 0.6689, 0.9632], ["O", 0.7324, 0.0874, 0.8162], ["Nd", 0.3293, 0.4935, 0.6651], ["O", 0.7999, 0.1682, 0.9638], ["O", 0.3244, 0.1502, 0.9629], ["Sc", 0.7868, 0.7739, 0.7593], ["O", 0.1201, 0.1323, 0.8214], ["O", 0.7685, 0.5553, 0.8708], ["Nd", 0.5007, 0.1277, 0.7324], ["O", 0.1527, 0.8352, 0.8195], ["Nd", 0.9895, 0.274, 0.9339], ["O", 0.2374, 0.7006, 0.7451], ["Sc", 0.5185, 0.3173, 0.6551], ["O", 0.4792, 0.473, 0.8513], ["Sc", 0.6328, 0.8716, 0.8059], ["Sc", 0.1597, 0.6425, 0.9372], ["Nd", 0.2085, 0.6563, 0.7995], ["O", 0.2315, 0.4653, 0.8198], ["O", 0.0523, 0.5916, 0.8508], ["Sc", 0.9877, 0.1695, 0.655], ["O", 0.181, 0.3309, 0.9642], ["O", 0.571, 0.9844, 0.9076], ["Nd", 0.065, 0.8986, 0.937], ["O", 0.863, 0.6949, 0.9637], ["O", 0.571, 0.2019, 0.8479], ["Nd", 0.3088, 0.5316, 0.8793], ["O", 0.8268, 0.1592, 0.6292], ["O", 0.1736, 0.8489, 0.6279], ["O", 0.0662, 0.111, 0.6895], ["O", 0.928, 0.5154, 0.7208], ["Nd", 0.204, 0.0361, 0.7881], ["Nd", 0.2025, 0.0173, 0.6646], ["Nd", 0.6634, 0.5737, 0.9368], ["O", 0.0129, 0.4681, 0.7782], ["Sc", 0.5598, 0.4881, 0.717], ["O", 0.1796, 0.9889, 0.8915], ["O", 0.8316, 0.7748, 0.7167], ["O", 0.6979, 0.9032, 0.7626], ["O", 0.8404, 0.6627, 0.6306], ["Nd", 0.2215, 0.8241, 0.8712], ["O", 0.8576, 0.9853, 0.8778], ["Nd", 0.4498, 0.4945, 0.7996], ["O", 0.1529, 0.3236, 0.6314], ["Nd", 0.4831, 0.7556, 0.7369], ["O", 0.4719, 0.9909, 0.6276], ["O", 0.5794, 0.6053, 0.754], ["Nd", 0.7432, 0.7257, 0.6659], ["O", 0.2847, 0.2939, 0.7715], ["Sc", 0.5017, 0.8147, 0.9344], ["O", 0.4944, 0.9779, 0.9641], ["O", 0.6668, 0.8448, 0.6329], ["Nd", 0.0966, 0.1149, 0.8686], ["Nd", 0.6007, 0.1799, 0.9352], ["O", 0.671, 0.3732, 0.9652], ["O", 0.3636, 0.3392, 0.6995], ["Nd", 0.6947, 0.0816, 0.8674], ["Sc", 0.1877, 0.1965, 0.7285], ["O", 0.0041, 0.0094, 0.6319], ["O", 0.0067, 0.5139, 0.6304], ["O", 0.6491, 0.8019, 0.962], ["O", 0.4723, 0.4746, 0.965], ["O", 0.0101, 0.4826, 0.9633], ["O", 0.4789, 0.1439, 0.6797], ["O", 0.676, 0.3258, 0.6309], ["O", 0.1011, 0.7785, 0.6807], ["O", 0.2076, 0.2986, 0.903], ["Sc", 0.5724, 0.3688, 0.869], ["Sc", 0.3316, 0.3083, 0.9388], ["O", 0.5022, 0.493, 0.6322], ["O", 0.9959, 0.0271, 0.9635], ["O", 0.5125, 0.3391, 0.9118], ["O", 0.092, 0.476, 0.9057], ["Sc", 0.6285, 0.1968, 0.8041], ["Nd", 0.6211, 0.0313, 0.6621], ["O", 0.442, 0.7131, 0.7891], ["O", 0.6214, 0.3684, 0.7381], ["O", 0.5217, 0.6495, 0.6944]]}, "definitions": "The barrier for holes is the channel's valence edge less the insulator's, and that for electrons is the insulator's conduction edge less the channel's. By our own rule, the glass's valence edge passes over one filled level for every 20 anions, which in oxides usually puts it 0.2 to 0.7 eV under the highest, and with nitrogen can put it further. Its conduction edge passes over up to as many empty levels that are spread over fewer than ten atoms.", "run_times": ["r²SCAN and HSE06 on the channel's crystal in our DFT code (8 atoms): 8 s on 16 vCPUs (Intel Xeon).", "melt, quench and vibrations of the glass with PET-MAD, 6 runs (100 atoms): 854 to 1,808 s each on 4 vCPUs (AMD EPYC, Intel Xeon).", "r²SCAN relaxation of the glass in our DFT code, 6 runs (100 atoms): 264 to 701 s each on 16 vCPUs (AMD EPYC, Intel Xeon).", "levels of the glass in our DFT code, once with HSE06 and twice with dielectric-dependent PBE0, 6 runs (100 atoms): 231 to 474 s each on 16 vCPUs (AMD EPYC, Intel Xeon).", "melt and quench of the insulator on the channel with PET-MAD, 10 runs (275 atoms): 754 to 4,986 s each on 16 vCPUs (AMD EPYC, Intel Xeon).", "r²SCAN relaxation of the stack in our DFT code, 10 runs (371 atoms): 276 to 831 s each on 16 vCPUs (AMD EPYC, Intel Xeon)."]}